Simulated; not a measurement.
{"formula": "Mg2Fe3Ge", "space_group": "P6_3/mmc", "property": "orbital make-up of the electronic states", "method": {"name": "r²SCAN, with Löwdin's projections of the states", "program": "our DFT code", "known_error": "In our tests on 61 crystals, our DFT code and VASP agreed within 0.05 eV on a centre and 1 point on a share nine times in ten, but another choice of orbitals often changes a share by 10 to 60% of itself, and typically moves a centre by 0.1 eV, or by 0.3 for an early metal's d and 0.7 for a metal's p."}, "notes": ["Our DFT code projects the states on free atoms' orbitals, made orthogonal by Löwdin's method, and our own script averages over energy, so counts and shares are approximate.", "A shell's centre is the mean energy of the middle 80% of its filled states, over all its element's atoms, and its marks are the means around their 10% and 90% points. Its count includes its share of the bonds, so a formally empty shell has one too.", "Energies are from the Fermi level, and states are counted down to −12 eV, or −17 for Ge 4s and Ge 4p. A shell may have gaps between its marks, so its centre is a mean and needn't be a level. Weight in a distant band can pull a mark far out, and the centre too.", "Densities of states are of both spins, and are converged to about 5%, except beside narrow peaks and in dips. Those at the Fermi level are averaged over about 0.1 eV, so beside a steep edge they take in its tail.", "The rest of the states lies in shells that aren't named, such as most elements' outer s, or in no orbital, as between the atoms. Most metals' empty p shells aren't projected on, so their neighbours' counts and shares take in part of that weight.", "The remaining notes are on the crystal's structure and ground state.", "r²SCAN puts the magnetic metals Cr, Fe and Co too low in energy beside many of their compounds, so one that has been made can seem unstable, most of all where that element is among its competing phases.", "r²SCAN can give a metal moments that are too large, or that the real one lacks, and can choose the wrong order."], "structure": {"cell": {"a": 5.05, "c": 8.157}, "sites": [["Mg", "4f", "1/3", "2/3", 0.0626], ["Fe", "6h", 0.8344, 0.6688, 0.25], ["Ge", "2a", 0, 0, 0]], "relaxed_in": "r²SCAN", "starting_structure": "a calculated one from the Alexandria database"}, "values": {"filled_shells": {"Fe 3d": {"electrons_per_atom": 6.8, "centre_eV": -2.49, "lower_mark_eV": -4.2, "upper_mark_eV": -0.7}, "Ge 4s": {"electrons_per_atom": 1.6, "centre_eV": -9.21, "lower_mark_eV": -10.5, "upper_mark_eV": -3.3}, "Ge 4p": {"electrons_per_atom": 3.7, "centre_eV": -3.69, "lower_mark_eV": -6.0, "upper_mark_eV": -0.8}}, "states_at_the_fermi_level_per_eV_per_atom": 0.49, "mean_states_per_eV_per_atom_in_ranges_from_the_fermi_level": {"−1.5 to 0 eV": 0.86, "−0.3 to 0 eV": 0.54, "0 to 0.3 eV": 0.52, "0 to 1.5 eV": 0.48}, "shares_at_the_fermi_level_percent": {"Fe 3d": 67, "Ge 4p": 4, "Ge 4s": 1, "the rest": 29}, "states_at_the_fermi_level_per_eV_per_atom_of_its_element": {"Fe 3d": 0.66, "Ge 4s": 0.017, "Ge 4p": 0.11}}, "ground_state": {"method": "r²SCAN", "program": "our DFT code", "energy_above_hull_meV_per_atom": 146, "magnetic_order": "antiferromagnetic"}, "notes_on_the_results": {"notes": ["Within 1.5 eV of the Fermi level the density of states, per eV and atom and averaged over about 0.1 eV, is highest (1.12) at −0.75 eV. Within 1.5 eV of the Fermi level it is lowest (0.19) at +1.05 eV."]}, "run_times": {"this_property": ["Our DFT code, r²SCAN single point with density of states (12 atoms, 320 k-points, 1,800-point k-mesh for the density of states, spin-polarised): 54 s on 16 vCPUs (Intel Xeon)."]}}